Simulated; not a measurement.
{"formula": "La2AgAuGe2", "space_group": "P-6m2", "property": "electric field gradients and quadrupole couplings", "method": {"name": "r²SCAN", "program": "dft", "known_error": "These runs use's own PAW data, which differ from the ground state's."}, "notes": ["The gradients are for atoms at rest. Vzz is the tensor's principal value of largest size. A coupling is the size of eQVzz/h, for the isotope's tabulated quadrupole moment Q (Stone, IAEA, INDC(NDS)-0833, 2021). A site's number counts its element's sites in the structure's order.", "Spin–orbit coupling is left out, which can move the gradients at and beside Au. In our tests it moved some heavy elements' by next to nothing, and Bi's in Bi₂Se₃ by over half."], "caution": "Some of these results are doubtful; see the notes after them.", "values": {"sites": {"La": {"Vzz_1e21_V_per_m2": -0.21, "asymmetry": 0.0, "isotope": "139La", "quadrupole_coupling_size_MHz": 1.03, "highest_NQR_line_MHz": 0.221}, "Ag": {"Vzz_1e21_V_per_m2": 19.0, "asymmetry": 0.0}, "Au": {"Vzz_1e21_V_per_m2": 43.7, "asymmetry": 0.0, "Vzz_axis": "along c", "isotope": "197Au", "quadrupole_coupling_size_MHz": 578, "highest_NQR_line_MHz": 289}, "Ge1": {"Vzz_1e21_V_per_m2": -7.43, "asymmetry": 0.0, "isotope": "73Ge", "quadrupole_coupling_size_MHz": 35.2, "highest_NQR_line_MHz": 5.87}, "Ge2": {"Vzz_1e21_V_per_m2": -3.78, "asymmetry": 0.0, "isotope": "73Ge", "quadrupole_coupling_size_MHz": 17.9, "highest_NQR_line_MHz": 2.99}}}, "structure": {"cell": {"a": 4.513, "c": 8.194}, "sites": [["La", "2g", 0, 0, 0.251], ["Ag", "1c", "1/3", "2/3", 0], ["Au", "1f", "2/3", "1/3", 0.5], ["Ge", "1d", "1/3", "2/3", 0.5], ["Ge", "1e", "2/3", "1/3", 0]], "relaxed_in": "r²SCAN", "starting_structure": "a calculated one from the Open Quantum Materials Database"}, "ground_state": {"method": "r²SCAN", "program": "dft", "energy_above_hull_meV_per_atom": 6, "magnetic_order": "none"}, "notes_on_the_results": {"notes": ["By Löwdin's projections in the DFT code, Au's d orbitals hold 9.56 electrons, and dxy + dx²−y² − (dxz + dyz)/2 − dz² is −0.07, with z along the axis of Vzz. These counts move charge from anions to cations, so they compare only between sites with like neighbours, and to about 0.03 electron. A positive imbalance makes Vzz more positive, but uneven p orbitals, which aren't counted, often outweigh it.", "The gradient at Au is less sure than the known error says. Those of linear gold(I) were 11 to 38% too small, and those of square-planar gold(III) up to 1.9 mm/s off, most of all where the measured one is near zero.", "At La, Ag, Ge1 and Ge2, a coarser mesh of k-points may change the gradient by up to a quarter, or by 0.04 × 10²¹ V/m² where it is small."]}, "run_times": {"this_property": ["r²SCAN single point with electric field gradients (6 atoms, 3,240 k-points): 1.9 min on 4 vCPUs (Intel Xeon).", "r²SCAN single point with electric field gradients on a coarser k-mesh as a check (6 atoms, 1,568 k-points): 23 s on 4 vCPUs (Intel Xeon).", "r²SCAN single point (6 atoms, 726 k-points): 23 s on 4 vCPUs (AMD EPYC).", "Together these used 11 vCPU-minutes."]}}